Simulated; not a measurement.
{"formula": "TaPtAl", "space_group": "F-43m", "property": "surface energy and band edges", "of": {"face": "(3 1 1)", "terminations": ["half a plane of Pt, with Al at 0.46 Å beneath it as cut", "half a plane of Pt, with Ta at 0.46 Å beneath it as cut"]}, "method": {"name": "r²SCAN on a slab", "program": "dft"}, "notes": ["The cut leaves half of one plane on each side, and a face that ends in a whole plane can have very different values.", "The cut breaks 16.6 Ta–Al (3.02 Å), 9.9 Pt–Al (2.61 Å) and 9.9 Ta–Pt (2.61 Å) bonds per nm², for the two new faces together.", "The slab's two sides differ, so its energy and stress are their means, and any pair of numbers is in the order of the terminations.", "The slab is bare and stoichiometric. A learned potential (PET-OMat) chose its cut.", "The values leave out spin–orbit coupling.", "The remaining notes are on the crystal's structure and ground state.", "In an intermetallic compound, boride, carbide or silicide of a transition metal, the gap in r²SCAN can be too wide as well as too narrow.", "With spin–orbit coupling a gap in r²SCAN is usually too narrow, so it needn't be nearer the real one than the gap without."], "caution": "Some of these results are doubtful; see the notes after them.", "values": {"mean_surface_energy_J_per_m2": null, "ionisation_energy_eV": null, "electron_affinity_eV": null}, "structure": {"cell": {"a": 6.035}, "sites": [["Ta", "4a", 0, 0, 0], ["Pt", "4c", 0.25, 0.25, 0.25], ["Al", "4b", 0.5, 0.5, 0.5]], "relaxed_in": "r²SCAN", "starting_structure": "a calculated one from the Alexandria database", "slab": {"atoms": 72, "thickness_A": 21.8, "surface_cell": {"a": 4.27, "b": 14.15, "gamma": 90.0}}}, "ground_state": {"method": "r²SCAN", "program": "dft", "energy_above_hull_meV_per_atom": 26, "magnetic_order": "none"}, "notes_on_the_results": {"notes": ["As cut, the slab has an electric field inside, from a polar cut or from charge that passes between its sides, and it wasn't relaxed. Another termination of this face needn't have one. Such a field tilts a slab's levels, and makes its energy depend on its thickness. So its figures are unreliable, and none is given as a value."], "on_the_method": {"known_error": "None applies, since it gives no value."}}, "run_times": {"this_property": ["The learned potential PET-OMat, first guess at the structure, which DFT may not use (3 atoms): 8 s on 4 vCPUs (Intel Xeon).", "The learned potential PET-OMat, screening and relaxations of candidate slabs, 4 runs (at most 128 atoms): from 28 s (1 face) to 99 s (7 faces) on 16 vCPUs (AMD EPYC), summing to 3.6 min.", "r²SCAN single point, 11 runs: from 5 s (3 atoms, 490 k-points) to 84 s (3 atoms, 3,627 k-points) on 4 vCPUs, summing to 4.9 min.", "r²SCAN single point, 12 runs: from 15 s (18 atoms, 169 k-points, cell with vacuum) to 2.6 min (36 atoms, 104 k-points, cell with vacuum) on 16 vCPUs, summing to 13 min.", "r²SCAN relaxation in a fixed cell, 6 runs (cell with vacuum): from 18 s (30 atoms, 16 k-points, 6 steps) to 34 s (30 atoms, 54 k-points, 4 steps) on 16 vCPUs, summing to 2.6 min.", "HSE06 single point with band energies (3 atoms, 7×7×7 k-mesh, bands at 3 k-points): 11 s on 16 vCPUs (AMD EPYC).", "r²SCAN single point with band energies (3 atoms, 7×7×7 k-mesh, bands at 1 k-point): 3 s on 4 vCPUs (AMD EPYC).", "HSE06 single point, 2 runs (cell with vacuum): 63 s (21 atoms, 20 k-points) and 1.9 min (30 atoms, 16 k-points) on 16 vCPUs (AMD EPYC).", "Together these used 6.2 vCPU-hours.", "These runs were for 5 cuts of its faces together."]}}